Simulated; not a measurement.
{"formula": "BaSnNb2O8", "space_group": "C2/m", "property": "Bader charges", "method": {"name": "r²SCAN, with Bader's analysis of the density", "program": "our DFT code", "known_error": "In our tests on over 100 crystals, our DFT code's and VASP's mean charges of an element differed by 0.01 e in the median, and by about 0.3 e at most, in perchlorates, where our DFT code's match a calculation with all the electrons."}, "notes": ["Sites are numbered by element in the order of the structure's list, and are given only where an element's atoms differ by 0.05 e or more.", "A Bader charge is not an oxidation state: in a salt it's usually smaller, and in an alloy it also counts how the atoms share the space.", "Our own script averages the atoms' charges, and gives any maximum of the density on a bond between two like atoms of a non-metal or metalloid to those atoms.", "The values leave out spin–orbit coupling.", "The remaining notes are on the crystal's structure and ground state.", "In a wide-gap oxide of Ti, V, Nb, Ta, Mo or W, the gap in r²SCAN is typically 0 to 15% below the measured edge of absorption, by our tests."], "structure": {"cell": {"a": 8.953, "b": 5.999, "c": 7.74, "beta": 92.52}, "sites": [["Ba", "2a", 0, 0, 0], ["Sn", "2c", 0, 0, 0.5], ["Nb", "4i", 0.3717, 0, 0.7093], ["O", "4i", 0.2243, 0, 0.5373], ["O", "4i", 0.2998, 0, 0.9209], ["O", "8j", -0.0141, 0.2365, 0.6925]], "relaxed_in": "r²SCAN", "starting_structure": "a calculated one from the Open Quantum Materials Database"}, "values": {"mean_charges_e": {"Ba": 1.69, "Sn": 2.66, "Nb": 2.71, "O": -1.22}, "charges_of_unlike_sites_e": {"O1": -1.19, "O2": -1.15, "O3": -1.27}, "mean_basin_volumes_Å3": {"Ba": 26.4, "Sn": 9.7, "Nb": 11.9, "O": 18.0}}, "ground_state": {"method": "r²SCAN", "program": "our DFT code", "energy_above_hull_meV_per_atom": 124, "magnetic_order": "none"}, "run_times": {"this_property": ["Our DFT code, r²SCAN single point with Bader charges (12 atoms, 192 k-points): 25 s on 4 vCPUs (AMD EPYC)."]}}